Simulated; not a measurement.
{"formula": "BaGaIrO6", "space_group": "P312", "property": "orbital make-up of the electronic states", "method": {"name": "r²SCAN, with Löwdin's projections of the states", "program": "our DFT code", "known_error": "In our tests on 61 crystals, our DFT code and VASP agreed within 0.05 eV on a centre and 1 point on a share nine times in ten, but another choice of orbitals often changes a share by 10 to 60% of itself, and typically moves a centre by 0.1 eV, or by 0.3 for an early metal's d and 0.7 for a metal's p."}, "notes": ["Our DFT code projects the states on free atoms' orbitals, made orthogonal by Löwdin's method, and our own script averages over energy, so counts and shares are approximate.", "A shell's centre is the mean energy of the middle 80% of its filled states, over all its element's atoms, and its marks are the means around their 10% and 90% points. Its count includes its share of the bonds, so a formally empty shell has one too.", "What a shell has below the lowest energy that is counted, as in the 2s bands of N, O and F, is left out, so its count can be short.", "Energies are from the valence-band top, and states are counted down to −12 eV, or −17 for Ba 5p and Ga 4s. A shell may have gaps between its marks, so its centre is a mean and needn't be a level. Weight in a distant band can pull a mark far out, and the centre too.", "The shares of the highest filled and the lowest empty state are means over any states that are degenerate with them. Those within 0.3 eV can differ, since a flatter band nearby can outweigh that state.", "The rest of the states lies in shells that aren't named, such as most elements' outer s, or in no orbital, as between the atoms. Most metals' empty p shells aren't projected on, so their neighbours' counts and shares take in part of that weight.", "The empty d shell of Ba is projected on for the shares, and not for the counts.", "The d shell of Ba is wide enough to take in part of the neighbours' states, so its weight in the filled states can be too high.", "These states are calculated without spin–orbit coupling, which would split Ba 5p and Ir 5d.", "The remaining notes are on the crystal's structure and ground state.", "With spin–orbit coupling a gap in r²SCAN is usually too narrow, so it needn't be nearer the real one than the gap without.", "The magnetic orders were compared without spin–orbit coupling, which is strong on Ir, and can change which is lowest.", "r²SCAN can choose the wrong magnetic order, or give one to a crystal that really has none."], "caution": "The crystal's structure or ground state is in some doubt; see the notes after the results.", "values": {"filled_shells": {"Ba 5p": {"electrons_per_atom": 5.9, "centre_eV": -10.81, "lower_mark_eV": -10.9, "upper_mark_eV": -9.8}, "Ga 4s": {"electrons_per_atom": 0.5, "centre_eV": -5.65, "lower_mark_eV": -7.3, "upper_mark_eV": -3.0}, "Ga 4p": {"electrons_per_atom": 0.7, "centre_eV": -4.24, "lower_mark_eV": -6.9, "upper_mark_eV": -1.7}, "Ir 5d": {"electrons_per_atom": 5.8, "centre_eV": -5.57, "lower_mark_eV": -7.0, "upper_mark_eV": -1.0}, "O 2p": {"electrons_per_atom": 4.9, "centre_eV": -2.91, "lower_mark_eV": -6.4, "upper_mark_eV": -0.9}}, "shares_within_0.3_eV_of_the_valence_band_top_percent": {"O 2p": 60, "Ir 5d": 34, "Ba 5d": 2, "Ga 4p": 1, "the rest": 3}, "shares_within_0.3_eV_of_the_conduction_band_bottom_percent": {"O 2p": 54, "Ir 5d": 40, "Ba 5d": 2, "Ga 4p": 1, "Ga 4s": 1, "the rest": 3}, "shares_of_the_highest_filled_state_percent": {"O 2p": 62, "Ir 5d": 33, "Ba 5d": 1, "Ga 4p": 1, "the rest": 3}, "shares_of_the_lowest_empty_state_percent": {"O 2p": 54, "Ir 5d": 39, "Ba 5d": 2, "Ga 4p": 1, "Ga 4s": 1, "the rest": 3}}, "structure": {"cell": {"a": 5.2, "c": 5.69}, "sites": [["Ba", "1a", 0, 0, 0], ["Ga", "1d", "1/3", "2/3", 0.5], ["Ir", "1f", "2/3", "1/3", 0.5], ["O", "6l", 0.3986, 0.0117, 0.6914]], "relaxed_in": "r²SCAN", "starting_structure": "a calculated one from the Alexandria database"}, "ground_state": {"method": "r²SCAN", "program": "our DFT code", "energy_above_hull_meV_per_atom": 83, "magnetic_order": "antiferromagnetic", "kind_of_order_is_decided_in_this_method": false}, "notes_on_the_results": {"notes": ["The highest energy at which Ba 5p holds most of the states is −10.62 eV, and the next band begins 3.10 eV above that.", "The remaining notes are on the crystal's structure and ground state.", "The magnetic order is undecided, since the states that were compared may fill their orbitals differently.", "In its magnetic order, a distortion strains the crystal by up to 2.9% and shifts atoms by up to 0.10 Å, which is averaged out in the structure that is given.", "The ground state's band edges weren't searched for again with spin–orbit coupling, so its gap with that may be too wide.", "Without a U, the gap in r²SCAN of a compound with moments on an open d shell can be several times too narrow."]}, "run_times": {"this_property": ["Our DFT code, r²SCAN single point with density of states, 2 runs (36 atoms, 4×4×4 k-mesh, 384-point k-mesh for the density of states, spin-polarised): 7.5 to 8.7 min each on 16 vCPUs (AMD EPYC).", "Of these, the runs added for the analysis of the shells (methods run: r²SCAN) used 2.3 vCPU-hours.", "Of these, the runs added for the analysis of the band edges (methods run: r²SCAN) used 2.0 vCPU-hours.", "A calculation may also rest on runs that weren't added for it."]}}